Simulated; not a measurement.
{"formula": "Hg3BeS4", "space_group": "I-42m", "property": "second-order optical susceptibility", "method": {"name": "r²SCAN perturbation theory to third order, for the electrons at low frequency with the ions held", "program": "The DFT code, with our own scripts for the figures over directions", "known_error": "In our tests on CdTe, ZnGeP₂, GaAs and ZnO, whose gaps in r²SCAN are under 1.5 eV, the largest entries were 1.2, 1.2, 1.35 and 3.2 times those measured with infrared light (ZnO's by Zu et al., arXiv:2304.14532), and a smaller entry was far rougher."}, "notes": ["The response has local fields but no excitons, and keeps r²SCAN's own gap, which is about 0.8 eV on its k-mesh, though a mesh can miss the band edges.", "d is half of χ⁽²⁾, in Voigt's notation with x, y and z along a, b and c. Symmetry, and Kleinman's at low frequency, gives the entries that aren't listed, and all change sign in the inverted crystal.", "A powder's d is Kurtz and Perry's root mean square over orientations, which ignores phase matching. The largest d is a size, without its sign.", "A direction in square brackets is a lattice vector's.", "The tests that give the known error had no compound of Hg.", "The values leave out spin–orbit coupling."], "caution": "The crystal's structure or ground state is in some doubt; see the notes after the results.", "structure": {"cell": {"a": 5.661, "c": 11.19}, "sites": [["Hg", "2a", 0, 0, 0], ["Hg", "4d", 0, 0.5, 0.25], ["Be", "2b", 0, 0, 0.5], ["S", "8i", 0.2164, 0.2164, 0.39]], "relaxed_in": "r²SCAN", "starting_structure": "a calculated one from the Open Quantum Materials Database"}, "values": {"powder_d_pm_per_V": 45.1, "largest_d_with_pump_and_harmonic_polarised_alike_pm_per_V": 61.6, "light_polarised_for_that_d": "along [221]", "d_pm_per_V": {"d14": -53.4}, "refractive_indices_for_light_polarised": {"across c": 2.834, "along c": 2.78}, "miller_ratio_pm_per_V": 0.136}, "ground_state": {"method": "r²SCAN", "program": "dft", "energy_above_hull_meV_per_atom": 50, "magnetic_order": "none"}, "notes_on_the_results": {"notes": ["Miller's ratio is the powder's d over the cube of the mean linear susceptibility. The run bounds its own numerical error at 0.09 pm/V in an entry of d.", "The remaining notes are on the crystal's structure and ground state.", "Without spin–orbit coupling, a narrow gap in r²SCAN of a compound of Sb, Te, Hg or Tl can be too wide as well as too narrow."]}, "run_times": {"this_property": ["r²SCAN DFPT Raman tensors and χ⁽²⁾ with their ground state (8 atoms, 4×4×4 k-mesh, 11×11×11 k-mesh for the density and further k-points of its own for the field's response): 2.5 min on 16 vCPUs (AMD EPYC)."]}}